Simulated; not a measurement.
{"material": "amorphous Ta₀.₉Sr₀.₁O₂.₃₅ on Si", "family": "amorphous insulators on silicon, germanium and other cubic channels", "design": {"channel": "Si", "host": "Ta", "guest": "Sr", "share": 0.1, "nitrogen": 0}, "what": "one periodic stack of amorphous Ta₀.₉Sr₀.₁O₂.₃₅ and Si(001), with two interfaces", "formula": "Sr3Ta28O89Si88", "method": "A stack is periodic, with two abrupt interfaces on Si(001), and has no native oxide, interlayer, hydrogen or fixed charge. The insulator has just enough extra anions to take the electrons of the faces' cut bonds. The insulator was melted and quenched between the faces by the learned potential PET-MAD, with every mass set to 25 u, under restraints that keep the channel whole, its back bonds free of anions, the anions apart and the film unpolarised. Then r²SCAN relaxed it for up to about eight steps at one k-point, with the channel's inner planes held, and lined up the two sides by the potentials at their atoms. The insulator's edges are medians over 6 cells of the glass alone, which PET-MAD quenched and r²SCAN relaxed. They are from PBE0 with 1/ε∞ of exact exchange, in one snapshot of PET-MAD's zero-point and 300 K vibrations. The channel's edges are HSE06's at r²SCAN's lattice, with the valence edge raised as spin–orbit coupling raises r²SCAN's. The code is our DFT code, but for the channel's lattice and spin–orbit shift and the glass's ε∞, which are VASP's.", "check_against_measurements": {"summary": "This method failed its check, against internal photoemission from one group on 12 channels and photoemission from seven groups on silicon. Between channels, a change in the insulator's conduction edge over the channel's valence edge was 0.68 eV off (root mean square), where 0.5 was allowed and predicting no change gives 0.70. A change of insulator was 0.69 eV off for electrons, against 0.64, and 0.87 for holes, against 0.92. Without silica, both were about twice as far off as predicting no change. Against internal photoemission, the conduction edges of insulators other than silica lay 0.5 eV too low on silicon, on average, and 0.5 eV too high on germanium. Barriers for holes were 0.7 eV too high on average, and Al₂O₃'s and HfO₂'s on silicon 0.9 to 2.3 eV too high. Nine of the alloy channels weren't compared, SiGe among them. The channel's gap, which the barrier for electrons subtracts, is unchecked, as are the density, the permittivity and the bonds.", "properties": {}}, "caveats": ["The potential feels no long-range field, and it sets where the ions near the interface end up, and so the interface's dipole. Melting eight pairs again in r²SCAN moved their mean barriers by up to 0.7 eV, and the standard errors leave that out.", "A stack has a gap if r²SCAN gives it over 0.3 eV at its one k-point. The others are averaged in, and the mean is unsound if they are the majority.", "By our own rule, a cell is partly crystallised if its cations' strongest Bragg peak is over half a perfect crystal's. Glassy ones have 0.15 to 0.4 of it, and some lie between.", "The hybrid's gaps of these glasses can miss those of real films by about 2 eV either way. Silica's is 9.9 eV against a measured 8.9 (Afanas'ev and Stesmans, 2000)."], "against_photoemission": "This very pair wasn't compared. In the check's Ta₂O₅ on Si, the barrier for holes is 0.53 eV above one group's measured value. This design may miss by another amount.", "this_stack": {"electron_barrier_ev": 0.636, "hole_barrier_ev": 3.981, "r2scan_gap_at_one_k_point_ev": 0.848}, "mean_of_all_stacks": {"electron_barrier_ev": 0.849, "hole_barrier_ev": 3.768, "percent_with_a_gap": 90.0}, "partly_crystallised": false, "strongest_bragg_peak_of_the_cations": 0.268, "mean_atom_of_the_channel_faces": {"bonds_to_insulator_anions": 2.062, "bonds_to_insulator_cations": 0.0, "bonds_along_the_face": 0.0, "share_with_under_four_bonds": 0.0}, "largest_force_left_ev_angstrom": 0.119, "quench_ps": 14.1, "structure_from_learned_potential": {"lattice_angstrom": [[10.88, 0.0, 0.0], [0.0, 10.88, 0.0], [0.0, 0.0, 30.949]], "sites_fractional": [["Si", 0.0302, 0.0147, 0.4359], ["Si", 0.2269, 0.2282, 0.4381], ["Si", 0.0046, 0.5165, 0.4454], ["Si", 0.2928, 0.7835, 0.4387], ["Si", 0.5079, 0.998, 0.4394], ["Si", 0.7189, 0.2168, 0.4365], ["Si", 0.5234, 0.5152, 0.4384], ["Si", 0.7183, 0.7311, 0.4411], ["Si", 0.1202, 0.3806, 0.3985], ["Si", 0.3785, 0.126, 0.397], ["Si", 0.1345, 0.8697, 0.3951], ["Si", 0.3784, 0.6241, 0.3964], ["Si", 0.6265, 0.3717, 0.3948], ["Si", 0.8768, 0.121, 0.3963], ["Si", 0.6258, 0.8737, 0.3939], ["Si", 0.8719, 0.6273, 0.3997], ["Si", 0.9989, 0.2525, 0.3528], ["Si", 0.2528, 0.0022, 0.3516], ["Si", 0.9989, 0.7489, 0.3535], ["Si", 0.2494, 0.5, 0.3532], ["Si", 0.4976, 0.2515, 0.3515], ["Si", 0.7532, 0.9981, 0.3514], ["Si", 0.5003, 0.7486, 0.3509], ["Si", 0.7522, 0.5012, 0.3527], ["Si", 0.125, 0.125, 0.3076], ["Si", 0.375, 0.375, 0.3076], ["Si", 0.125, 0.625, 0.3076], ["Si", 0.375, 0.875, 0.3076], ["Si", 0.625, 0.125, 0.3076], ["Si", 0.875, 0.375, 0.3076], ["Si", 0.625, 0.625, 0.3076], ["Si", 0.875, 0.875, 0.3076], ["Si", 0.0, 0.0, 0.2637], ["Si", 0.25, 0.25, 0.2637], ["Si", 0.0, 0.5, 0.2637], ["Si", 0.25, 0.75, 0.2637], ["Si", 0.5, 0.0, 0.2637], ["Si", 0.75, 0.25, 0.2637], ["Si", 0.5, 0.5, 0.2637], ["Si", 0.75, 0.75, 0.2637], ["Si", 0.125, 0.375, 0.2197], ["Si", 0.375, 0.125, 0.2197], ["Si", 0.125, 0.875, 0.2197], ["Si", 0.375, 0.625, 0.2197], ["Si", 0.625, 0.375, 0.2197], ["Si", 0.875, 0.125, 0.2197], ["Si", 0.625, 0.875, 0.2197], ["Si", 0.875, 0.625, 0.2197], ["Si", 0.0, 0.25, 0.1758], ["Si", 0.25, 0.0, 0.1758], ["Si", 0.0, 0.75, 0.1758], ["Si", 0.25, 0.5, 0.1758], ["Si", 0.5, 0.25, 0.1758], ["Si", 0.75, 0.0, 0.1758], ["Si", 0.5, 0.75, 0.1758], ["Si", 0.75, 0.5, 0.1758], ["Si", 0.125, 0.125, 0.1318], ["Si", 0.375, 0.375, 0.1318], ["Si", 0.125, 0.625, 0.1318], ["Si", 0.375, 0.875, 0.1318], ["Si", 0.625, 0.125, 0.1318], ["Si", 0.875, 0.375, 0.1318], ["Si", 0.625, 0.625, 0.1318], ["Si", 0.875, 0.875, 0.1318], ["Si", 0.005, 0.9997, 0.0893], ["Si", 0.2495, 0.2501, 0.0865], ["Si", 0.0002, 0.5044, 0.0869], ["Si", 0.2496, 0.7482, 0.0876], ["Si", 0.5, 0.0016, 0.0865], ["Si", 0.7477, 0.2519, 0.0882], ["Si", 0.5014, 0.5022, 0.0863], ["Si", 0.7481, 0.7486, 0.0857], ["Si", 0.1278, 0.382, 0.0432], ["Si", 0.3769, 0.1278, 0.0413], ["Si", 0.128, 0.8766, 0.0443], ["Si", 0.377, 0.6312, 0.0422], ["Si", 0.6309, 0.3793, 0.0421], ["Si", 0.885, 0.1319, 0.0482], ["Si", 0.6189, 0.8729, 0.0413], ["Si", 0.8759, 0.6243, 0.0404], ["Si", 0.9855, 0.2741, 0.0011], ["Si", 0.2699, 0.9798, 0.9994], ["Si", 0.9783, 0.7818, 0.0004], ["Si", 0.2716, 0.487, 0.9987], ["Si", 0.4818, 0.2789, 0.9991], ["Si", 0.7746, 0.9899, 0.0086], ["Si", 0.4746, 0.7695, 0.9928], ["Si", 0.775, 0.4779, 0.9946], ["Ta", 0.6927, 0.79, 0.7772], ["Ta", 0.4972, 0.8763, 0.6358], ["O", 0.4144, 0.9568, 0.6864], ["O", 0.9869, 0.9495, 0.4825], ["O", 0.2471, 0.5206, 0.5415], ["O", 0.4266, 0.924, 0.8614], ["O", 0.3775, 0.3838, 0.9888], ["O", 0.8536, 0.0842, 0.6912], ["O", 0.8195, 0.2015, 0.877], ["O", 0.8611, 0.4793, 0.6696], ["O", 0.4123, 0.3141, 0.5686], ["Ta", 0.4601, 0.2908, 0.8954], ["O", 0.0758, 0.8433, 0.8526], ["O", 0.4311, 0.4878, 0.765], ["O", 0.2506, 0.7433, 0.8983], ["O", 0.5103, 0.7081, 0.9488], ["Ta", 0.9688, 0.84, 0.8988], ["O", 0.7599, 0.2707, 0.4828], ["O", 0.1184, 0.8642, 0.6446], ["O", 0.8697, 0.884, 0.9907], ["O", 0.0655, 0.6818, 0.7052], ["O", 0.3092, 0.7588, 0.7232], ["Ta", 0.3538, 0.3935, 0.5227], ["O", 0.2071, 0.034, 0.8679], ["O", 0.6653, 0.1516, 0.8078], ["Ta", 0.2543, 0.4216, 0.7386], ["O", 0.3773, 0.6309, 0.8408], ["Sr", 0.9851, 0.9078, 0.7169], ["O", 0.8698, 0.7202, 0.6417], ["O", 0.2238, 0.5747, 0.7684], ["O", 0.4446, 0.0199, 0.7766], ["O", 0.7381, 0.7925, 0.4902], ["Ta", 0.3319, 0.9315, 0.7404], ["O", 0.3654, 0.7544, 0.6372], ["O", 0.1251, 0.043, 0.5608], ["Ta", 0.967, 0.5458, 0.7158], ["O", 0.9511, 0.1866, 0.526], ["O", 0.2719, 0.7452, 0.4892], ["Ta", 0.2606, 0.8748, 0.8574], ["O", 0.868, 0.4477, 0.8455], ["O", 0.6141, 0.0178, 0.6492], ["O", 0.2909, 0.2397, 0.9128], ["O", 0.8023, 0.6502, 0.7246], ["O", 0.6125, 0.4977, 0.6965], ["O", 0.5934, 0.849, 0.5806], ["O", 0.8709, 0.7751, 0.79], ["Ta", 0.0065, 0.7475, 0.6043], ["O", 0.9355, 0.8954, 0.58], ["O", 0.7762, 0.0234, 0.5363], ["O", 0.6161, 0.1133, 0.4433], ["O", 0.2067, 0.0282, 0.9553], ["O", 0.0922, 0.4264, 0.7103], ["O", 0.2729, 0.2846, 0.4859], ["Sr", 0.6077, 0.5971, 0.895], ["O", 0.6704, 0.3877, 0.7795], ["O", 0.6895, 0.5545, 0.6162], ["O", 0.9077, 0.679, 0.8765], ["O", 0.3907, 0.8929, 0.4404], ["O", 0.7231, 0.403, 0.5534], ["O", 0.9099, 0.2703, 0.7977], ["Ta", 0.8635, 0.3401, 0.5263], ["O", 0.8785, 0.3699, 0.9865], ["O", 0.723, 0.5272, 0.9511], ["O", 0.296, 0.5306, 0.6857], ["Ta", 0.7748, 0.3986, 0.6151], ["O", 0.4039, 0.4564, 0.8943], ["O", 0.0503, 0.2225, 0.9577], ["O", 0.5259, 0.2411, 0.9496], ["O", 0.0282, 0.7645, 0.9503], ["O", 0.9689, 0.5298, 0.7781], ["O", 0.9237, 0.3498, 0.5861], ["O", 0.1374, 0.505, 0.8594], ["O", 0.6077, 0.7627, 0.666], ["O", 0.7991, 0.8855, 0.8909], ["O", 0.6992, 0.6367, 0.8182], ["O", 0.5368, 0.9646, 0.4942], ["Ta", 0.9646, 0.0192, 0.5372], ["O", 0.9768, 0.0191, 0.9097], ["Ta", 0.5316, 0.0415, 0.8316], ["O", 0.3847, 0.3159, 0.7163], ["O", 0.1263, 0.6275, 0.6258], ["Ta", 0.8684, 0.6187, 0.823], ["Ta", 0.2634, 0.5687, 0.8915], ["O", 0.472, 0.4596, 0.4854], ["Ta", 0.7227, 0.6363, 0.6685], ["O", 0.0726, 0.2542, 0.8675], ["Sr", 0.4428, 0.2059, 0.6405], ["Ta", 0.6596, 0.904, 0.5282], ["Ta", 0.6935, 0.068, 0.7002], ["Ta", 0.1562, 0.6652, 0.526], ["O", 0.6228, 0.0579, 0.8864], ["O", 0.1671, 0.7979, 0.5648], ["O", 0.0862, 0.6208, 0.4699], ["Ta", 0.2146, 0.9806, 0.6087], ["O", 0.1832, 0.9976, 0.7352], ["O", 0.2252, 0.1154, 0.6402], ["O", 0.3734, 0.8797, 0.9854], ["O", 0.1715, 0.34, 0.7855], ["O", 0.9926, 0.6494, 0.5531], ["O", 0.7441, 0.0724, 0.9651], ["Ta", 0.5562, 0.3836, 0.7348], ["Ta", 0.7841, 0.0563, 0.9067], ["O", 0.7073, 0.92, 0.7335], ["O", 0.4387, 0.1858, 0.8474], ["Ta", 0.1466, 0.1453, 0.9132], ["O", 0.3878, 0.9749, 0.5985], ["O", 0.6762, 0.2783, 0.633], ["Ta", 0.372, 0.6582, 0.7818], ["O", 0.9446, 0.4434, 0.487], ["O", 0.6099, 0.2175, 0.716], ["O", 0.6149, 0.3475, 0.8683], ["O", 0.6231, 0.6192, 0.4529], ["O", 0.225, 0.5336, 0.9504], ["Ta", 0.7471, 0.2914, 0.8284], ["O", 0.5295, 0.7268, 0.7637], ["Ta", 0.0346, 0.3625, 0.8247], ["O", 0.1268, 0.1224, 0.4513], ["O", 0.6448, 0.8977, 0.8179], ["O", 0.2901, 0.8284, 0.7977], ["Ta", 0.2361, 0.6795, 0.67]]}, "structure_after_r2scan": {"lattice_angstrom": [[10.88, 0.0, 0.0], [0.0, 10.88, 0.0], [0.0, 0.0, 30.949]], "sites_fractional": [["Si", 0.0259, 0.0127, 0.4348], ["Si", 0.2224, 0.2231, 0.4377], ["Si", 0.9978, 0.502, 0.4443], ["Si", 0.2887, 0.7855, 0.4378], ["Si", 0.5057, 0.9965, 0.4388], ["Si", 0.7181, 0.2121, 0.4345], ["Si", 0.522, 0.5103, 0.4393], ["Si", 0.7164, 0.7247, 0.4402], ["Si", 0.1174, 0.3742, 0.398], ["Si", 0.3753, 0.1245, 0.3969], ["Si", 0.1312, 0.8689, 0.3945], ["Si", 0.3753, 0.6211, 0.3983], ["Si", 0.6255, 0.3703, 0.3949], ["Si", 0.8739, 0.1168, 0.3949], ["Si", 0.6238, 0.8696, 0.3944], ["Si", 0.8707, 0.6226, 0.3999], ["Si", 0.9968, 0.2488, 0.3519], ["Si", 0.2512, 0.0013, 0.3512], ["Si", 0.9972, 0.7465, 0.3531], ["Si", 0.2475, 0.4984, 0.3534], ["Si", 0.4958, 0.2499, 0.3515], ["Si", 0.7495, 0.994, 0.3509], ["Si", 0.4976, 0.7452, 0.3513], ["Si", 0.7502, 0.4996, 0.3523], ["Si", 0.125, 0.125, 0.3076], ["Si", 0.375, 0.375, 0.3076], ["Si", 0.125, 0.625, 0.3076], ["Si", 0.375, 0.875, 0.3076], ["Si", 0.625, 0.125, 0.3076], ["Si", 0.875, 0.375, 0.3076], ["Si", 0.625, 0.625, 0.3076], ["Si", 0.875, 0.875, 0.3076], ["Si", 0.0, 0.0, 0.2637], ["Si", 0.25, 0.25, 0.2637], ["Si", 0.0, 0.5, 0.2637], ["Si", 0.25, 0.75, 0.2637], ["Si", 0.5, 0.0, 0.2637], ["Si", 0.75, 0.25, 0.2637], ["Si", 0.5, 0.5, 0.2637], ["Si", 0.75, 0.75, 0.2637], ["Si", 0.125, 0.375, 0.2197], ["Si", 0.375, 0.125, 0.2197], ["Si", 0.125, 0.875, 0.2197], ["Si", 0.375, 0.625, 0.2197], ["Si", 0.625, 0.375, 0.2197], ["Si", 0.875, 0.125, 0.2197], ["Si", 0.625, 0.875, 0.2197], ["Si", 0.875, 0.625, 0.2197], ["Si", 0.0, 0.25, 0.1758], ["Si", 0.25, 0.0, 0.1758], ["Si", 0.0, 0.75, 0.1758], ["Si", 0.25, 0.5, 0.1758], ["Si", 0.5, 0.25, 0.1758], ["Si", 0.75, 0.0, 0.1758], ["Si", 0.5, 0.75, 0.1758], ["Si", 0.75, 0.5, 0.1758], ["Si", 0.125, 0.125, 0.1318], ["Si", 0.375, 0.375, 0.1318], ["Si", 0.125, 0.625, 0.1318], ["Si", 0.375, 0.875, 0.1318], ["Si", 0.625, 0.125, 0.1318], ["Si", 0.875, 0.375, 0.1318], ["Si", 0.625, 0.625, 0.1318], ["Si", 0.875, 0.875, 0.1318], ["Si", 0.0038, 0.0003, 0.0894], ["Si", 0.2489, 0.251, 0.0872], ["Si", 0.9998, 0.5045, 0.0869], ["Si", 0.249, 0.7481, 0.0879], ["Si", 0.5009, 0.001, 0.0871], ["Si", 0.7476, 0.2521, 0.0884], ["Si", 0.5004, 0.5021, 0.0865], ["Si", 0.7482, 0.7495, 0.0857], ["Si", 0.1263, 0.3803, 0.0431], ["Si", 0.3771, 0.1286, 0.0429], ["Si", 0.1262, 0.8762, 0.0446], ["Si", 0.3757, 0.6313, 0.0422], ["Si", 0.63, 0.3791, 0.0423], ["Si", 0.8844, 0.1326, 0.0479], ["Si", 0.6182, 0.8733, 0.0411], ["Si", 0.8754, 0.6251, 0.0403], ["Si", 0.9822, 0.275, 0.001], ["Si", 0.27, 0.9817, 0.0026], ["Si", 0.9776, 0.782, 0.0004], ["Si", 0.2711, 0.4855, 0.9998], ["Si", 0.4804, 0.2783, 0.0005], ["Si", 0.7744, 0.9899, 0.0093], ["Si", 0.472, 0.7713, 0.9939], ["Si", 0.7723, 0.4795, 0.9958], ["Ta", 0.6902, 0.7989, 0.7687], ["Ta", 0.5029, 0.8771, 0.6325], ["O", 0.4273, 0.9582, 0.6853], ["O", 0.9791, 0.9467, 0.4812], ["O", 0.2495, 0.5143, 0.5385], ["O", 0.435, 0.9085, 0.8596], ["O", 0.378, 0.3842, 0.9884], ["O", 0.8693, 0.0751, 0.6972], ["O", 0.8157, 0.2014, 0.8779], ["O", 0.8547, 0.4639, 0.67], ["O", 0.3991, 0.3042, 0.5709], ["Ta", 0.4537, 0.2891, 0.8973], ["O", 0.0813, 0.8433, 0.8495], ["O", 0.4238, 0.4873, 0.763], ["O", 0.2473, 0.7391, 0.8994], ["O", 0.5055, 0.7113, 0.9491], ["Ta", 0.9744, 0.8355, 0.8964], ["O", 0.7705, 0.2563, 0.4812], ["O", 0.1023, 0.8391, 0.6442], ["O", 0.8697, 0.8848, 0.9909], ["O", 0.0571, 0.683, 0.7065], ["O", 0.3011, 0.7609, 0.7207], ["Ta", 0.3542, 0.3818, 0.5226], ["O", 0.2188, 0.0223, 0.8733], ["O", 0.6615, 0.1534, 0.8102], ["Ta", 0.2466, 0.4261, 0.7373], ["O", 0.3681, 0.6348, 0.8393], ["Sr", 0.0006, 0.9127, 0.721], ["O", 0.8481, 0.6929, 0.6338], ["O", 0.2173, 0.5778, 0.7677], ["O", 0.4455, 0.0192, 0.7781], ["O", 0.7403, 0.7873, 0.4893], ["Ta", 0.3423, 0.9319, 0.7392], ["O", 0.3339, 0.7792, 0.6337], ["O", 0.1324, 0.0092, 0.557], ["Ta", 0.9592, 0.5431, 0.7135], ["O", 0.961, 0.1786, 0.5346], ["O", 0.2562, 0.7529, 0.4888], ["Ta", 0.2666, 0.8658, 0.8572], ["O", 0.8643, 0.4496, 0.8444], ["O", 0.6283, 0.997, 0.643], ["O", 0.2851, 0.2436, 0.913], ["O", 0.7869, 0.6449, 0.7185], ["O", 0.6053, 0.4794, 0.6953], ["O", 0.5869, 0.836, 0.5773], ["O", 0.8664, 0.7726, 0.783], ["Ta", 0.9954, 0.7254, 0.6018], ["O", 0.9337, 0.8809, 0.5796], ["O", 0.7786, 0.0142, 0.5372], ["O", 0.6101, 0.1153, 0.4436], ["O", 0.2046, 0.0389, 0.9597], ["O", 0.0852, 0.4259, 0.7083], ["O", 0.2697, 0.2771, 0.4856], ["Sr", 0.6071, 0.6031, 0.8961], ["O", 0.659, 0.3825, 0.7801], ["O", 0.6796, 0.5072, 0.6157], ["O", 0.9105, 0.6804, 0.8719], ["O", 0.3862, 0.8944, 0.4428], ["O", 0.7197, 0.3283, 0.5606], ["O", 0.9039, 0.2678, 0.7988], ["Ta", 0.8657, 0.3208, 0.5267], ["O", 0.8756, 0.3711, 0.987], ["O", 0.7193, 0.5289, 0.9521], ["O", 0.2863, 0.5364, 0.685], ["Ta", 0.7857, 0.3667, 0.6176], ["O", 0.4007, 0.4582, 0.8932], ["O", 0.0427, 0.2253, 0.9559], ["O", 0.5219, 0.2376, 0.9503], ["O", 0.0255, 0.7636, 0.9495], ["O", 0.9549, 0.5248, 0.7744], ["O", 0.9312, 0.3752, 0.5852], ["O", 0.1322, 0.4979, 0.86], ["O", 0.5839, 0.7335, 0.6587], ["O", 0.8066, 0.8829, 0.8905], ["O", 0.6942, 0.6411, 0.8157], ["O", 0.5386, 0.9642, 0.4938], ["Ta", 0.9664, 0.0052, 0.5376], ["O", 0.9828, 0.0169, 0.9084], ["Ta", 0.5369, 0.0345, 0.8327], ["O", 0.3716, 0.3117, 0.7159], ["O", 0.1055, 0.6069, 0.6287], ["Ta", 0.8602, 0.6202, 0.8192], ["Ta", 0.2581, 0.5634, 0.8924], ["O", 0.4759, 0.4485, 0.4864], ["Ta", 0.7076, 0.614, 0.6637], ["O", 0.0737, 0.244, 0.8652], ["Sr", 0.3838, 0.1869, 0.6421], ["Ta", 0.6599, 0.8978, 0.5265], ["Ta", 0.7071, 0.0847, 0.6898], ["Ta", 0.1534, 0.6523, 0.5225], ["O", 0.6294, 0.0426, 0.8865], ["O", 0.1643, 0.774, 0.5675], ["O", 0.0909, 0.6, 0.4675], ["Ta", 0.2185, 0.9364, 0.605], ["O", 0.1993, 0.0082, 0.7341], ["O", 0.199, 0.0678, 0.6391], ["O", 0.3706, 0.8819, 0.986], ["O", 0.162, 0.3437, 0.7839], ["O", 0.9879, 0.6392, 0.5487], ["O", 0.7446, 0.0714, 0.965], ["Ta", 0.5466, 0.3723, 0.7352], ["Ta", 0.7898, 0.0532, 0.9075], ["O", 0.6959, 0.9241, 0.7259], ["O", 0.4413, 0.1755, 0.8517], ["Ta", 0.1433, 0.141, 0.9146], ["O", 0.3917, 0.9786, 0.5972], ["O", 0.7364, 0.2231, 0.6454], ["Ta", 0.3678, 0.6596, 0.7804], ["O", 0.9378, 0.4335, 0.4873], ["O", 0.6019, 0.2078, 0.7161], ["O", 0.6106, 0.3489, 0.8694], ["O", 0.6203, 0.6155, 0.4545], ["O", 0.2219, 0.5302, 0.9511], ["Ta", 0.7412, 0.294, 0.8305], ["O", 0.5229, 0.7328, 0.7608], ["Ta", 0.0299, 0.3579, 0.8252], ["O", 0.121, 0.1192, 0.4523], ["O", 0.6535, 0.9017, 0.8125], ["O", 0.2911, 0.8291, 0.7956], ["Ta", 0.2182, 0.6846, 0.6688]]}, "definitions": "The barrier for holes is the channel's valence edge less the insulator's, and that for electrons is the insulator's conduction edge less the channel's. By our own rule, the glass's valence edge passes over one filled level for every 20 anions, which in oxides usually puts it 0.2 to 0.7 eV under the highest, and with nitrogen can put it further. Its conduction edge passes over up to as many empty levels that are spread over fewer than ten atoms.", "run_times": ["r²SCAN and HSE06 on the channel's crystal in our DFT code (8 atoms): 26 s on 16 vCPUs (Intel Xeon).", "melt, quench and vibrations of the glass with PET-MAD, 6 runs (97 atoms): 2,061 to 2,220 s each on 4 vCPUs (AMD EPYC).", "r²SCAN relaxation of the glass in our DFT code, 6 runs (97 atoms): 237 to 556 s each on 16 vCPUs (AMD EPYC, Intel Xeon).", "levels of the glass in our DFT code, once with HSE06 and twice with dielectric-dependent PBE0, 6 runs (97 atoms): 220 to 418 s each on 16 vCPUs (AMD EPYC, Intel Xeon).", "melt and quench of the insulator on the channel with PET-MAD, 10 runs (208 atoms): 887 to 1,554 s each on 16 vCPUs (AMD EPYC).", "r²SCAN relaxation of the stack in our DFT code, 10 runs (208 atoms): 85 to 302 s each on 16 vCPUs (AMD EPYC)."]}